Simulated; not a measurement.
{"formula": "LiNi(CO3)(SO4)", "space_group": "P2_1", "property": "relaxed structure and formation energy", "method": {"name": "r²SCAN+U (U = 2.4 eV on Ni)", "program": "dft", "known_error": "On oxides and halides with a U in our tests, it missed measured formation enthalpies by 0.03 eV per atom and volumes by 1% on average. Its competing phases and elements may have used any of our builds. Put on one zero, their energies agreed within 0.13 meV per atom in nine of ten, but about one magnetic run in fifty ended in another state."}, "notes": ["The hull is built from a list of measured and predicted phases of these elements, in the same method. Most of those were relaxed by a learned potential and then loosely by DFT, which in a few left the potential's cell as it was.", "The energies of the metals with a U, and of O₂, F₂ and Cl₂, each have a shift that is fitted to measured formation enthalpies.", "A label such as O1 counts that element's sites, in the structure's order.", "Its gap is called direct or indirect in the zone of the magnetic cell, which is twice as large as the crystal's primitive cell and folds its bands.", "In our tests on oxides of divalent Mn or Ni, the gap in r²SCAN with a U was mostly too narrow, by up to 1.8 eV.", "r²SCAN+U can choose the wrong magnetic order, or give one to a crystal that really has none."], "structure": {"cell": {"a": 4.931, "b": 6.433, "c": 8.358, "beta": 93.5}, "sites": [["Li", "2a", 0.2188, 0, 0.2763], ["Ni", "2a", 0.2159, 0.2608, 0.8433], ["C", "2a", 0.2835, 0.2567, 0.5641], ["S", "2a", 0.2727, 0.7654, 0.9168], ["O", "2a", 0.0479, 0.269, 0.625], ["O", "2a", 0.1517, 0.7783, 0.0751], ["O", "2a", 0.1697, 0.5812, 0.8275], ["O", "2a", 0.2082, 0.9474, 0.8184], ["O", "2a", 0.3178, 0.2228, 0.4223], ["O", "2a", 0.427, 0.2427, 0.05], ["O", "2a", 0.4775, 0.2772, 0.6754]], "relaxed_in": "r²SCAN+U (U = 2.4 eV on Ni)", "before_relaxation": {"source": "a calculated one from the Alexandria database", "space_group": "P2_1", "cell": {"a": 5.038, "b": 6.465, "c": 8.532, "beta": 93.81}, "sites": [["Li", "2a", 0.2217, 0, 0.2719], ["Ni", "2a", 0.213, 0.2591, 0.8483], ["C", "2a", 0.2726, 0.2622, 0.5649], ["S", "2a", 0.2727, 0.7646, 0.9175], ["O", "2a", 0.0411, 0.272, 0.623], ["O", "2a", 0.1573, 0.7792, 0.0743], ["O", "2a", 0.1662, 0.5804, 0.8302], ["O", "2a", 0.2081, 0.9467, 0.8197], ["O", "2a", 0.3033, 0.2281, 0.4229], ["O", "2a", 0.4314, 0.24, 0.0527], ["O", "2a", 0.4693, 0.2839, 0.6704]]}}, "values": {"formation_energy_eV_per_atom": -1.529, "energy_above_hull_meV_per_atom": 106, "band_gap_eV": 0.96, "gap_is_direct": false, "least_direct_gap_eV": 1.0, "density_g_per_cm3": 2.78, "volume_Å3_per_atom": 12.03, "magnetic_order": "antiferromagnetic", "kind_of_order_is_decided_in_this_method": true, "net_moment_μB_per_formula_unit": 0.0, "dimensions_of_bonding": 3, "is_polar": true, "nearest_neighbours_Å": {"C–O": 1.23, "S–O": 1.46, "Li–O": 1.93, "Ni–O": 1.96}, "neighbours": {"Li": "6 O (5 at 1.93 to 2.21 and 1 at 2.70 Å) [1 more O at 3.23 Å]", "Ni": "6 O at 1.96 to 2.08 Å [NiO₆ octahedron, angles 66 to 107°]", "C": "3 O (1 at 1.23 and 2 at 1.30 Å)", "S": "4 O at 1.46 to 1.50 Å", "O1 and O7": "1 C at 1.30 Å, 1 Ni at 1.96 to 1.97 Å and 1 Li at 2.09 to 2.18 Å", "O2 and O3": "1 S at 1.47 to 1.49 Å, 1 Ni at 1.98 to 2.08 Å and 1 Li at 2.12 to 2.21 Å", "O4": "1 S at 1.46 Å and 1 Ni at 2.03 Å (S–O–Ni 138°)", "O5": "1 C at 1.23 Å and 1 Li at 1.93 Å", "O6": "1 S at 1.50 Å, 1 Ni at 1.97 Å (S–O–Ni 128°) and 1 Li at 2.70 Å"}, "shortest_distances_of_other_pairs_Å": {"Li–Ni": 2.77, "Li–C": 2.92}, "lowest_mixture_of_other_formulas": [{"formula": "Li2Ni(SO4)2", "space_group": "Pbca", "share_of_atoms": 0.591, "formation_energy_eV_per_atom": -1.85}, {"formula": "NiCO3", "space_group": "R-3c", "share_of_atoms": 0.227, "formation_energy_eV_per_atom": -1.506, "structure_is_from": "the Materials Project"}, {"formula": "CO2", "space_group": "Pa-3", "share_of_atoms": 0.136, "formation_energy_eV_per_atom": -1.463, "structure_is_from": "the Materials Project"}, {"formula": "O2", "share_of_atoms": 0.045}], "energy_above_that_mixture_meV_per_atom": 106}, "notes_on_the_results": {"notes": ["DFT reaches this structure both by itself and after a learned potential has taken the relaxation's first steps. No distortion of lower symmetry was looked for, except any that an order of spins or orbitals brings, so the crystal may be unstable against one.", "Through its 6 O, Li shares a face with 1 Ni, and corners with 2 Ni, 3 C and 3 S. Through its 6 O, Ni shares a face with 1 Li, an edge with 1 C, and corners with 2 Li and 4 S. Through its 3 O, C shares an edge with 1 Ni, and corners with 3 Li. Through its 4 O, S shares corners with 3 Li and 4 Ni.", "The formation energy is relative to bcc Li, Ni's fitted energy, graphite, orthorhombic S₈ and O₂'s fitted energy.", "No other structure of this formula was found to lie lower.", "Occupations of the d shells' natural orbitals, out of 1 for each spin, with U = 2.4 eV on Ni: Ni, majority 1.00 × 3, 0.99, 0.83 and minority 1.00 × 3, 0.21, 0.15."]}, "run_times": {"relaxation_and_ground_state": ["The learned potential PET-OMat, first guess at the structure, which DFT may not use (22 atoms): 14 s on 4 vCPUs (AMD EPYC).", "r²SCAN+U single point, 4 runs (22 atoms): from 29 s (72 k-points, light settings) to 66 s (36 k-points, spin-polarised) on 4 vCPUs (Intel Xeon), summing to 3.3 min.", "r²SCAN+U single point, 18 runs (spin-polarised): from 16 s (22 atoms, 72 k-points, light settings) to 3.0 min (44 atoms, 72 k-points) on 16 vCPUs (Intel Xeon), summing to 11 min.", "r²SCAN+U search for the lowest filling of the orbitals (22 atoms, 12 k-points, spin-polarised, light settings): 51 s on 4 vCPUs (Intel Xeon).", "r²SCAN+U relaxation, 2 runs (22 atoms, spin-polarised): 45 s (72 k-points, 9 steps) and 46 s (36 k-points, 8 steps) on 16 vCPUs (Intel Xeon).", "r²SCAN+U single point with band energies, 3 runs (44 atoms, 72 k-points, spin-polarised): from 3.4 min (bands at 67 k-points) to 7.0 min (bands at 196 k-points) on 16 vCPUs (Intel Xeon), summing to 14 min.", "Together these used 7.4 vCPU-hours."]}}